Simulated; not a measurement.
{"formula": "Na4PuO4(OH)3·2H2O", "space_group": "P-1", "property": "relaxed structure and formation energy", "method": {"name": "r²SCAN", "program": "dft", "known_error": "On compounds of Pa to Cm in our tests, with or without rVV10, it missed over 50 measured formation enthalpies by 0.07 to 0.08 eV per atom and 147 volumes by 2.2% on average."}, "notes": ["The values with spin–orbit coupling rest on a further run, with no atom moved and the spins started along c. All the others leave it out. With Pa to Cm we haven't tested the coupling's effect on the formation energy against measurement, and it can differ much between functionals and between programs.", "The hull is built from a list of measured and predicted phases of these elements, in the same method. Most of those were relaxed by a learned potential and then loosely by DFT, which in a few left the potential's cell as it was.", "In our tests the cohesive energies of Th to Cm missed by up to 1 eV per atom.", "The density takes Pu's mass number as 244.", "The formation energy leaves out zero-point energy, which matters with so much hydrogen.", "A label such as Na1 counts that element's sites, in the structure's order.", "The formation energy is relative to bcc Na, distorted δ-Pu (not its usual form, antiferromagnetic in r²SCAN, unlike the real metal), O₂ molecules and H₂ molecules.", "Our list of phases has no other structure of this formula, so none was compared.", "A partly filled 5f shell has several states in r²SCAN, and a calculation can end in one that is up to 0.1 eV per atom above the lowest, with another gap and another ranking of the magnetic orders.", "The moments on plutonium are the spins alone, without the orbital moment, which opposes the spin and is usually as large or larger. The real moments on plutonium, and their order, may be quite different, or they may vanish.", "Plutonium has no stable isotope, so this crystal is radioactive.", "With spin–orbit coupling a gap in r²SCAN is usually too narrow, so it needn't be nearer the real one than the gap without.", "r²SCAN can choose the wrong magnetic order, or give one to a crystal that really has none."], "caution": "Some of these results are doubtful; see the notes after them.", "structure": {"cell": {"a": 5.902, "b": 8.029, "c": 10.823, "alpha": 104.33, "beta": 101.17, "gamma": 106.42}, "sites": [["Na", "2i", 0.0241, 0.2193, 0.0931], ["Na", "2i", 0.1146, 0.3518, 0.4249], ["Na", "2i", 0.2895, 0.0329, 0.584], ["Na", "2i", 0.4465, 0.1591, 0.9243], ["Pu", "2i", 0.1351, 0.9144, 0.2485], ["O", "2i", 0.017, 0.1979, 0.5964], ["O", "2i", 0.0788, 0.9477, 0.7471], ["O", "2i", 0.1081, 0.2722, 0.8958], ["O", "2i", 0.2504, 0.5801, 0.637], ["O", "2i", 0.2566, 0.6327, 0.8836], ["O", "2i", 0.2912, 0.0362, 0.0932], ["O", "2i", 0.3161, 0.4506, 0.2789], ["O", "2i", 0.3515, 0.7812, 0.2411], ["O", "2i", 0.3771, 0.1038, 0.3916], ["H", "2i", 0.0873, 0.3304, 0.6312], ["H", "2i", 0.206, 0.5101, 0.8914], ["H", "2i", 0.2534, 0.6135, 0.7864], ["H", "2i", 0.3511, 0.687, 0.6217], ["H", "2i", 0.327, 0.5688, 0.2665], ["H", "2i", 0.4272, 0.147, 0.1471], ["H", "2i", 0.4895, 0.4545, 0.3096]], "relaxed_in": "r²SCAN", "before_relaxation": {"source": "a measured one from the Crystallography Open Database", "space_group": "P-1", "cell": {"a": 5.918, "b": 8.074, "c": 10.87, "alpha": 105.01, "beta": 101.22, "gamma": 105.76}, "sites": [["Na", "2i", 0.0219, 0.2193, 0.0943], ["Na", "2i", 0.1163, 0.3525, 0.4269], ["Na", "2i", 0.2882, 0.0323, 0.5842], ["Na", "2i", 0.4463, 0.1595, 0.9261], ["Pu", "2i", 0.1361, 0.9147, 0.2479], ["O", "2i", 0.0143, 0.1965, 0.5994], ["O", "2i", 0.0793, 0.9466, 0.7473], ["O", "2i", 0.1062, 0.2711, 0.898], ["O", "2i", 0.252, 0.581, 0.6367], ["O", "2i", 0.259, 0.6325, 0.8839], ["O", "2i", 0.2897, 0.0351, 0.0951], ["O", "2i", 0.3122, 0.4519, 0.2812], ["O", "2i", 0.3529, 0.7821, 0.2401], ["O", "2i", 0.3756, 0.1042, 0.393], ["H", "2i", 0.051, 0.3, 0.614], ["H", "2i", 0.21, 0.535, 0.891], ["H", "2i", 0.271, 0.622, 0.807], ["H", "2i", 0.326, 0.662, 0.624], ["H", "2i", 0.332, 0.556, 0.275], ["H", "2i", 0.391, 0.12, 0.145], ["H", "2i", 0.462, 0.456, 0.308]]}}, "values": {"formation_energy_eV_per_atom": -1.634, "energy_above_hull_meV_per_atom": 0, "cohesive_energy_eV_per_atom": 3.99, "band_gap_eV": 2.3, "gap_is_direct": false, "least_direct_gap_eV": 2.34, "density_g_per_cm3": 3.54, "volume_Å3_per_atom": 10.88, "magnetic_order": "ferromagnetic", "kind_of_order_is_decided_in_this_method": false, "net_moment_μB_per_formula_unit": 1.0, "formation_energy_with_spin_orbit_eV_per_atom": -1.659, "band_gap_with_spin_orbit_eV": 1.79, "dimensions_of_bonding": 3, "is_polar": false, "nearest_neighbours_Å": {"O–H": 0.97, "Pu–O": 1.87, "Na–O": 2.31}, "neighbours": {"Na1, Na3 and Na4": "6 O at 2.31 to 2.51 Å [NaO₆ octahedron, angles 66 to 109°]", "Na2": "6 O (5 at 2.31 to 2.54 and 1 at 2.85 Å)", "Pu": "6 O (4 at 1.87 to 1.90 and 2 at 2.30 to 2.35 Å) [PuO₆ octahedron, uneven bonds, angles 87 to 93°]", "O1": "1 H at 0.97 Å, 1 Pu at 2.30 Å and 3 Na (1 at 2.34, 1 at 2.36 and 1 at 2.54 Å)", "O2": "1 Pu at 1.90 Å and 4 Na (2 at 2.44, 1 at 2.47 and 1 at 2.50 Å)", "O3 and O8": "1 H at 1.76 to 1.85 Å (bonded to another atom), 1 Pu at 1.87 to 1.88 Å and 2 Na at 2.36 to 2.42 Å", "O4": "1 H at 0.97 Å and 2 Na at 2.38 Å (Na–O–Na 88°)", "O5 and O7": "2 H at 0.98 to 1.02 Å (105 to 107° apart) and 2 Na at 2.31 to 2.34 Å (Na–O–Na 93 to 94°)", "O6": "1 H at 0.97 Å, 1 Pu at 2.35 Å and 4 Na at 2.44 to 2.50 Å", "O9": "1 Pu at 1.87 Å and 3 Na (1 at 2.40, 1 at 2.51 and 1 at 2.85 Å)", "H1, H2 and H5": "1 O at 0.97 to 0.98 Å, facing 1 O at 1.76 to 1.94 Å (O–H···O 159 to 178°)", "H3 and H7": "1 O at 1.00 to 1.02 Å, facing 1 O at 1.57 to 1.66 Å (O–H···O 168 to 179°)", "H4": "1 O at 0.97 Å, facing 1 O at 2.02 Å (O–H···O 168°)", "H6": "1 O at 0.97 Å, facing 1 O at 2.32 Å (O–H···O 138°)"}, "shortest_distances_of_other_pairs_Å": {"Na–Na": 3.29, "Na–Pu": 3.38}, "lowest_mixture_of_other_formulas": [{"formula": "Na3PuO4(OH)2", "space_group": "Fdd2", "share_of_atoms": 0.457, "formation_energy_eV_per_atom": -1.952, "structure_is_by_analogy": true}, {"formula": "NaOH·4H2O", "space_group": "C2", "share_of_atoms": 0.429, "formation_energy_eV_per_atom": -1.146, "structure_is_from": "the Materials Project"}, {"formula": "Na5PuO6", "space_group": "C2/m", "share_of_atoms": 0.114, "formation_energy_eV_per_atom": -2.166, "structure_is_by_analogy": true}], "energy_above_that_mixture_meV_per_atom": -3}, "measured": ["Measured at 100 K: a = 5.918 Å, b = 8.074 Å, c = 10.870 Å, α = 105.01°, β = 101.22° and γ = 105.76° (Grigoriev and Krot, Acta Crystallographica C, 2009; COD 2017427). The relaxed volume is 1.2% smaller. In the measured cell, the relaxed fractional coordinates put every atom but H within 0.05 Å of its measured place, and every H within 0.28 Å. A measured place of H is often rough, above all where it was found with X-rays, which hardly see H and put it too near the atom that it is bonded to.", "Measured: volume 11.02 Å³/atom (100 K, diffraction)."], "notes_on_the_results": {"notes": ["DFT reaches this structure both by itself and after a learned potential has taken the relaxation's first steps. No distortion of lower symmetry was looked for, except any that an order of spins or orbitals brings, so the crystal may be unstable against one.", "The lowest orders that were compared lie within 1 meV per magnetic atom of each other, so in this method the crystal would order only below about 10 K, if at all, unless other pairs of spins couple more strongly.", "Through its 6 O, each Na shares edges with 4 to 5 Na and 1 to 3 Pu, and corners with 2 Na (Na–O–Na 147 to 176°) and 0 to 1 Pu. Through its 6 O, Pu shares edges with 8 Na, and corners with 2 Na.", "The relaxed crystal is itself among the listed phases, one from the Materials Project, and the Materials Project or the COD lists a sample in its space group.", "The magnetic order is undecided, since the lowest states are too close to rank with confidence.", "The band gap runs from the top of the valence bands at the zone-boundary point k = (0.5, −0.5, 0) in the minority spin to the bottom of the conduction bands at the zone-boundary point k = (0.5, −0.5, 0) in the other. The least direct gap within one spin lies at the zone-boundary point k = (0.5, −0.5, 0). r²SCAN puts the filled 5f levels of plutonium too high and the empty ones too low, so the real gap may be much wider than r²SCAN's, as it was by 1.5 to 2 eV in our tests of three dioxides. Here k is in the reciprocal axes of the conventional cell."]}, "run_times": {"relaxation_and_ground_state": ["The learned potential PET-OMat, first guess at the structure, which DFT may not use (42 atoms): 17 s on 4 vCPUs (AMD EPYC).", "r²SCAN single point, 44 runs: from 10 s (42 atoms, 24 k-points, light settings) to 3.9 min (84 atoms, 12 k-points, spin-polarised, light settings) on 16 vCPUs (AMD EPYC), summing to 55 min.", "r²SCAN relaxation, 2 runs (42 atoms, spin-polarised): 2.6 min (18 k-points, 9 steps) and 3.4 min (24 k-points, 11 steps) on 16 vCPUs (AMD EPYC).", "r²SCAN single point with band energies, 3 runs (42 atoms, spin-polarised): from 41 s (18 k-points, bands at 16 k-points) to 3.0 min (112 k-points, bands at 118 k-points) on 16 vCPUs (AMD EPYC), summing to 5.8 min.", "r²SCAN+SOC single point with band energies, 2 runs (42 atoms, 18 k-points): 3.6 min (bands at 16 k-points) and 42 min (with a search for the band edges over many further k-points) on 16 vCPUs (AMD EPYC).", "Together these used 30 vCPU-hours."]}}